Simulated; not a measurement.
{"material": "amorphous Al₂O₃", "defect": "interstitial Fe", "method": "These results are calculated by density functional theory, in the hybrid HSE06 unless a key names another functional. The film is modelled by 6 periodic cells, with no surface, which were chosen from 8 for a low energy and a wide gap. First the learned potential PET-MAD-S 1.6 quenched them from the melt at about 60 K/ps, with springs to keep hot anions from pairing. r²SCAN then aged each by keeping whichever of over 100 local disturbances lowered it, and r²SCAN+rVV10 relaxed it to zero stress. Plain r²SCAN then relaxed its atoms once more. Each site is a random hollow of a cell. The film only relaxes about the defect, and isn't melted or annealed with it, so an impurity that was there during growth may be bonded otherwise. The search can move the defect by a bond or more, and to another place at each charge. Our plane-wave PAW DFT code relaxed each charge at fixed volume and spin, first in r²SCAN (500 eV) from distorted starts and from the neighbouring charges' structures, and then in HSE06 (450 eV) from the best of those, at the k-point (¼, ¼, ¼), with Γ too for the band edges. Spin–orbit coupling and zero-point motion are left out. Charged cells have Kumagai and Oba's correction, and vertical levels that of Gake et al., both in our own code, with the film's dielectric constants from perturbation theory in r²SCAN, at Γ in one to three of its cells.", "known_error": "In our tests, mostly on vacancies, H and main-group guests in oxides and nitrides, a site's thermodynamic level in HSE06 moved by 0.05 eV in VASP at the same structures (root mean square), by 0.2 in a cell four times as large, and by 0.2 with 60% more starts, which moved a mean of six sites by 0.1. Most hardly moved, and a few by 1 eV or more. Those starts moved HSE06's vertical levels by 0.4 eV, and formation energies in both HSE06 and r²SCAN by 0.2, apart from two sites in Si₃N₄. Where we compared them, HSE06's gaps of such cells lay from about 1.5 eV under measured ones (SiO₂ and AlN) to about 1 over (Nb₂O₅), so whether a level near an edge is in a real film's gap isn't settled.", "check_against_measurements": "In HSE06, eleven vertical levels in amorphous oxides were 0.9 eV from measured absorption, photoemission and detrapping energies (root mean square), which misses our bar of 0.6, though an absorption also has the attraction that these leave out. The error in a change was 1.2 eV, against 2.1 for predicting none. HSE06's thermodynamic levels in two silicate glasses failed against redox potentials in melts: under 80% of pairs were in order, and changes were worse than predicting none. A melt compensates each charge and these cells don't, and the errors follow the defect's charge, by about 1 eV for each unit.", "definitions": "A level is the Fermi level at which two relaxed charges are equal in energy, whatever barrier lies between them. A vertical level keeps the atoms of its first charge, and has no attraction between electron and hole. Each method's edges are its own highest filled and lowest empty levels of the same cell with nothing added. They can be tail states, and they and the film's own traps can lie on the miscoordinated atoms that a fast quench leaves. U is the level at which a charge gains an electron less that at which it loses one. It is given only at sites where every carrier is on or beside the defect, and the spin on the Fe changes in both steps with no bond between anions made or broken, so its mean needn't be the difference of the mean levels. A carrier counts as spread if under about half of it lies in a sphere of 15 atoms' volume. So small a cell can't hold a shallow, hydrogen-like state. A state with no unpaired electron is spin-restricted. Each method has its own state of each charge, which is the lowest that it found, except that one with a spread carrier has to be 0.7 eV lower to count, and one with a carrier trapped elsewhere 0.5 eV. Charges that weren't tried can be lower, as the film itself can trap further carriers. A bond is any contact within 0.45 Å of the covalent radii's sum that no third atom bridges at over 80°. Formation energies have the Fermi level at the method's own valence edge, and exchange atoms with bcc Fe. They leave out what the glass itself gained, where undoing the defect shows a gain. If the Fe held all the change, its formal valence would be the charge.", "charges_tried": ["+3", "+2", "+1", "0"], "charges_left_out_as_too_large_for_the_cell": ["+4"], "sites": 6, "levels": [{"charges": "+3/+2", "above_valence_edge_in_hse06_ev": {"mean": 1.06, "standard_deviation": 0.36, "sites": 6}, "below_conduction_edge_in_hse06_ev": {"mean": 4.41, "standard_deviation": 0.32, "sites": 6}, "above_valence_edge_by_site_in_hse06_ev": [1.07, 1.06, 1.54, 0.92, 1.28, 0.47], "above_valence_edge_in_r2scan_ev": {"mean": 0.51, "standard_deviation": 0.33, "sites": 6}}, {"charges": "+2/+1", "above_valence_edge_in_hse06_ev": {"mean": 3.71, "standard_deviation": 0.52, "sites": 6}, "below_conduction_edge_in_hse06_ev": {"mean": 1.75, "standard_deviation": 0.49, "sites": 6}, "above_valence_edge_by_site_in_hse06_ev": [4.26, 3.15, 4.34, 3.24, 3.92, 3.39], "above_valence_edge_in_r2scan_ev": {"mean": 2.61, "standard_deviation": 0.53, "sites": 6}}, {"charges": "+1/0", "above_valence_edge_in_hse06_ev": {"mean": 4.83, "standard_deviation": 0.37, "sites": 6}, "below_conduction_edge_in_hse06_ev": {"mean": 0.63, "standard_deviation": 0.35, "sites": 6}, "above_valence_edge_by_site_in_hse06_ev": [4.76, 4.86, 5.54, 4.48, 4.75, 4.6], "above_valence_edge_in_r2scan_ev": {"mean": 3.83, "standard_deviation": 0.38, "sites": 6}, "notes_on_hse06": ["At 1 of the 6 sites it lies above the conduction edge, so charge 0 is at best metastable."]}], "vertical_levels": [{"from_charge": "+3", "to_charge": "+2", "above_valence_edge_in_hse06_ev": {"mean": 2.4, "standard_deviation": 0.35, "sites": 6}, "below_conduction_edge_in_hse06_ev": {"mean": 3.07, "standard_deviation": 0.33, "sites": 6}, "above_valence_edge_by_site_in_hse06_ev": [2.33, 2.42, 2.94, 2.23, 2.58, 1.89]}, {"from_charge": "+2", "to_charge": "+3", "above_valence_edge_in_hse06_ev": {"mean": -0.46, "standard_deviation": 0.43, "sites": 6}, "below_conduction_edge_in_hse06_ev": {"mean": 5.92, "standard_deviation": 0.42, "sites": 6}, "above_valence_edge_by_site_in_hse06_ev": [-0.29, -1.0, 0.04, -0.45, -0.14, -0.93], "notes_on_hse06": ["At 5 of the 6 sites it lies within the valence band."]}, {"from_charge": "+2", "to_charge": "+1", "above_valence_edge_in_hse06_ev": {"mean": 5.01, "standard_deviation": 0.43, "sites": 5}, "below_conduction_edge_in_hse06_ev": {"mean": 0.44, "standard_deviation": 0.41, "sites": 5}, "above_valence_edge_by_site_in_hse06_ev": [5.56, 4.49, null, 5.13, 5.22, 4.67], "notes_on_hse06": ["At 1 of the 6 sites there is no value, as a carrier lay away from the defect, the orbital nearest the gap wasn't the defect's, the changed state wasn't found on it, or a calculation failed. The mean leaves such sites out."]}, {"from_charge": "+1", "to_charge": "+2", "above_valence_edge_in_hse06_ev": {"mean": 2.23, "standard_deviation": 0.6, "sites": 6}, "below_conduction_edge_in_hse06_ev": {"mean": 3.23, "standard_deviation": 0.51, "sites": 6}, "above_valence_edge_by_site_in_hse06_ev": [3.06, 1.78, 2.92, 1.77, 1.99, 1.87]}, {"from_charge": "0", "to_charge": "+1", "above_valence_edge_in_hse06_ev": {"mean": 3.09, "standard_deviation": 0.42, "sites": 6}, "below_conduction_edge_in_hse06_ev": {"mean": 2.37, "standard_deviation": 0.38, "sites": 6}, "above_valence_edge_by_site_in_hse06_ev": [2.83, 3.49, 3.74, 2.96, 2.81, 2.7]}], "u_by_charge_in_hse06_ev": {"+2": {"mean": 2.66, "standard_deviation": 0.4, "sites": 6}, "+1": {"mean": 1.12, "standard_deviation": 0.41, "sites": 6}}, "states_in_hse06": [{"charge": "+3", "sites_by_where_its_carriers_lie": {"on or beside the defect": 6}, "sites_where_it_is_the_lowest_of_the_charges_tried_somewhere_in_the_gap": 6, "sites_by_unpaired_electrons": {"5": 6}, "sites_by_element_with_most_spin": {"Fe": 6}, "spin_on_the_added_Fe_where_the_state_has_unpaired_electrons": {"mean": 4.25, "standard_deviation": 0.03, "sites": 6}, "bonds_of_the_added_Fe": {"O": {"mean_number": 4.7, "mean_length_angstrom": 1.99}}, "formation_energy_in_r2scan_ev": {"mean": -2.82, "standard_deviation": 1.18, "sites": 6}}, {"charge": "+2", "sites_by_where_its_carriers_lie": {"on or beside the defect": 6}, "sites_where_it_is_the_lowest_of_the_charges_tried_somewhere_in_the_gap": 6, "sites_by_unpaired_electrons": {"4": 6}, "sites_by_element_with_most_spin": {"Fe": 6}, "spin_on_the_added_Fe_where_the_state_has_unpaired_electrons": {"mean": 3.69, "standard_deviation": 0.03, "sites": 6}, "bonds_of_the_added_Fe": {"O": {"mean_number": 4.5, "mean_length_angstrom": 2.11}}, "formation_energy_in_r2scan_ev": {"mean": -2.31, "standard_deviation": 0.91, "sites": 6}}, {"charge": "+1", "sites_by_where_its_carriers_lie": {"on or beside the defect": 6}, "sites_where_it_is_the_lowest_of_the_charges_tried_somewhere_in_the_gap": 6, "sites_by_unpaired_electrons": {"3": 6}, "sites_by_element_with_most_spin": {"Fe": 6}, "spin_on_the_added_Fe_where_the_state_has_unpaired_electrons": {"mean": 2.97, "standard_deviation": 0.06, "sites": 6}, "bonds_of_the_added_Fe": {"O": {"mean_number": 3.8, "mean_length_angstrom": 2.14}, "Al": {"mean_number": 0.3, "mean_length_angstrom": 2.5}}, "formation_energy_in_r2scan_ev": {"mean": 0.29, "standard_deviation": 0.47, "sites": 6}}, {"charge": "0", "sites_by_where_its_carriers_lie": {"on or beside the defect": 6}, "sites_where_it_is_the_lowest_of_the_charges_tried_somewhere_in_the_gap": 5, "sites_by_unpaired_electrons": {"2": 4, "4": 2}, "sites_by_element_with_most_spin": {"Fe": 6}, "spin_on_the_added_Fe_where_the_state_has_unpaired_electrons": {"mean": 2.92, "standard_deviation": 0.57, "sites": 6}, "bonds_of_the_added_Fe": {"O": {"mean_number": 3.0, "mean_length_angstrom": 2.17}, "Al": {"mean_number": 1.3, "mean_length_angstrom": 2.67}}, "formation_energy_in_r2scan_ev": {"mean": 4.12, "standard_deviation": 0.31, "sites": 6}}], "film": {"cells": 6, "atoms_in_a_cell": {"Al": 44, "O": 66}, "atoms_of_all_its_cells_by_number_of_bonds_in_r2scan": {"Al": {"4": 123, "5": 122, "6": 19}, "O": {"2": 13, "3": 342, "4": 41}}, "density_in_r2scan_rvv10_g_per_cm3": 3.18, "static_dielectric_constant_in_r2scan": 7.95, "electronic_dielectric_constant_in_r2scan": 2.79, "gap_in_hse06_ev": 5.46, "gap_in_r2scan_ev": 4.36, "cells_found_to_trap_one_hole_stably_with_nothing_added_in_hse06": "6 of 6", "level_of_that_hole_above_valence_edge_in_hse06_ev": {"mean": 0.62, "standard_deviation": 0.25, "sites": 6}, "cells_found_to_trap_one_electron_stably_with_nothing_added_in_hse06": "0 of 6"}, "run_times": ["a batch of r²SCAN relaxations in our DFT code, 123 runs (110 to 111 atoms): 11 to 911 s each on 16 vCPUs (AMD EPYC, Intel Xeon).", "a batch of r²SCAN single points in our DFT code, 6 runs (110 atoms): 9 to 12 s each on 16 vCPUs (AMD EPYC).", "a batch of HSE06 relaxations in our DFT code, 44 runs (110 to 111 atoms): 36 to 1,142 s each on 16 vCPUs (AMD EPYC).", "a batch of HSE06 single points in our DFT code, 12 runs (110 to 111 atoms): 19 to 960 s each on 16 vCPUs (AMD EPYC)."]}